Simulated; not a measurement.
{"formula": "LaCo3Ni2", "space_group": "P6/mmm", "property": "relaxed structure and formation energy", "method": {"name": "r²SCAN", "program": "dft", "known_error": "On magnetic metals in our tests, it missed measured formation enthalpies by 0.08 eV per atom and volumes by 2% on average. Its competing phases and elements may have used any of our builds. Put on one zero, their energies agreed within 0.13 meV per atom in nine of ten, but about one magnetic run in fifty ended in another state."}, "notes": ["A learned potential took the relaxation's first steps, and DFT finished it. No distortion of lower symmetry was looked for, except any that an order of spins or orbitals brings, so the crystal may be unstable against one.", "The hull is built from a list of measured and predicted phases of these elements, in the same method. Most of those were relaxed by a learned potential and then loosely by DFT, which in a few left the potential's cell as it was.", "In our tests the cohesive energies of 22 transition metals missed by 0.4 eV per atom on average, and a compound carries its elements' errors in proportion.", "The states at the Fermi level are averaged over about 0.1 eV.", "The formation energy is relative to double hcp La, ferromagnetic fcc Co (lower in r²SCAN than its usual form) and ferromagnetic fcc Ni.", "Our list of phases has no other structure of this formula, so none was compared.", "The relaxed crystal is itself among the listed phases, one from the Materials Project.", "r²SCAN puts the magnetic metals Cr, Fe and Co too low in energy beside many of their compounds, so one that has been made can seem unstable, most of all where that element is among its competing phases. In our tests, the formation energies of CoSb, Co₂P, Zr₂Co, HfCo₂, FeGe, FeSi and Cr₃Si lay about 0.1 to 0.2 eV per atom above measured ones, but those of Pt's alloys with Cr or Fe (CrPt₃, FePt, FePt₃ and Fe₃Pt) lay about as far below.", "r²SCAN can give a metal moments that are too large, or that the real one lacks, and can choose the wrong order."], "caution": "Some of these results are doubtful; see the notes after them.", "values": {"formation_energy_eV_per_atom": -0.037, "energy_above_hull_meV_per_atom": 101, "cohesive_energy_eV_per_atom": 4.61, "band_gap_eV": 0.0, "states_at_fermi_level_per_eV_per_atom": 0.9, "unenhanced_sommerfeld_coefficient_mJ_per_K2_per_mol_of_atoms": 2.13, "density_g_per_cm3": 8.39, "volume_Å3_per_atom": 14.29, "magnetic_order": "ferromagnetic", "kind_of_order_is_decided_in_this_method": false, "net_moment_μB_per_formula_unit": 5.07, "dimensions_of_bonding": 3, "is_polar": false, "nearest_neighbours_Å": {"Co–Co": 2.45, "Co–Ni": 2.5, "La–Ni": 2.83}, "neighbours": {"La": "6 Ni at 2.83 Å and 12 Co at 3.20 Å", "Co": "4 Co at 2.45 Å, 4 Ni at 2.50 Å and 4 La at 3.20 Å [icosahedron]", "Ni": "6 Co at 2.50 Å, 3 La at 2.83 Å and 3 Ni at 2.83 Å"}, "lowest_mixture_of_other_formulas": [{"formula": "Co", "share_of_atoms": 0.5}, {"formula": "La7Ni16", "space_group": "I-42m", "share_of_atoms": 0.426, "formation_energy_eV_per_atom": -0.278, "structure_is_from": "the Materials Project"}, {"formula": "LaNi", "space_group": "Cmcm", "share_of_atoms": 0.074, "formation_energy_eV_per_atom": -0.264, "structure_is_from": "the Materials Project"}], "energy_above_that_mixture_meV_per_atom": 101}, "structure": {"cell": {"a": 4.908, "c": 4.111}, "sites": [["La", "1a", 0, 0, 0], ["Co", "3g", 0.5, 0, 0.5], ["Ni", "2c", "1/3", "2/3", 0]], "relaxed_in": "r²SCAN", "before_relaxation": {"source": "a calculated one from the Alexandria database", "space_group": "P6/mmm", "cell": {"a": 4.97, "c": 4.055}, "sites": [["La", "1a", 0, 0, 0], ["Co", "3g", 0.5, 0, 0.5], ["Ni", "2c", "1/3", "2/3", 0]]}}, "notes_on_the_results": {"notes": ["The magnetic order is undecided, since the lowest states are too close to rank with confidence."]}, "run_times": {"relaxation_and_ground_state": ["The learned potential PET-OMat, first guess at the structure, which DFT may not use (6 atoms): 9 s on 4 vCPUs (AMD EPYC).", "r²SCAN single point, 8 runs: from 8 s (6 atoms, 640 k-points, light settings) to 28 s (6 atoms, 1,200 k-points, spin-polarised) on 4 vCPUs (AMD EPYC), summing to 2.2 min.", "r²SCAN single point, 7 runs (12 atoms, spin-polarised): from 15 s (600 k-points) to 35 s (504 k-points) on 16 vCPUs (AMD EPYC), summing to 2.9 min.", "r²SCAN relaxation, 3 runs (spin-polarised): from 22 s (6 atoms, 576 k-points, 11 steps) to 46 s (12 atoms, 252 k-points, 7 steps) on 16 vCPUs (AMD EPYC), summing to 91 s.", "r²SCAN single point with band energies (6 atoms, 1,200 k-points, bands at 224 k-points, spin-polarised): 18 s on 16 vCPUs (AMD EPYC).", "Together these used 84 vCPU-minutes."]}}